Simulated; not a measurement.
{"formula": "V5Ru3", "space_group": "Cmmm", "property": "Bader charges", "method": {"name": "r²SCAN, with Bader's analysis of the density", "program": "our DFT code", "known_error": "In our tests on over 100 crystals, our DFT code's and VASP's mean charges of an element differed by 0.01 e in the median, and by about 0.3 e at most, in perchlorates, where our DFT code's match a calculation with all the electrons."}, "notes": ["Sites are numbered by element in the order of the structure's list, and are given only where an element's atoms differ by 0.05 e or more.", "A Bader charge is not an oxidation state: in a salt it's usually smaller, and in an alloy it also counts how the atoms share the space.", "Our own script averages the atoms' charges, and gives any maximum of the density on a bond between two like atoms of a non-metal or metalloid to those atoms.", "Electrons between the atoms, as in an electride, count as an atom's unless the density has a maximum there."], "caution": "The crystal's structure or ground state is in some doubt; see the notes after the results.", "values": {"mean_charges_e": {"V": 0.81, "Ru": -1.36}, "charges_of_unlike_sites_e": {"V1": 0.44, "V2": 0.91, "V3": 0.91}, "mean_basin_volumes_Å3": {"V": 10.2, "Ru": 18.3}}, "structure": {"cell": {"a": 5.956, "b": 8.433, "c": 4.216}, "sites": [["V", "2a", 0, 0, 0], ["V", "4e", 0.25, 0.25, 0], ["V", "4h", 0.2441, 0, 0.5], ["Ru", "2b", 0.5, 0, 0], ["Ru", "4j", 0, 0.2518, 0.5]], "relaxed_in": "r²SCAN", "starting_structure": "a calculated one from the Alexandria database"}, "ground_state": {"method": "r²SCAN", "program": "our DFT code", "energy_above_hull_meV_per_atom": 0, "magnetic_order": "ferrimagnetic", "kind_of_order_is_decided_in_this_method": false}, "notes_on_the_results": {"notes": ["The remaining notes are on the crystal's structure and ground state.", "The magnetic order is undecided, since the lowest states are too close to rank with confidence. DFT often gives a metal weak moments that the real one lacks, so this one's may not be real."]}, "run_times": {"this_property": ["Our DFT code, r²SCAN single point with Bader charges (8 atoms, 900 k-points, spin-polarised): 39 s on 16 vCPUs (AMD EPYC)."]}}